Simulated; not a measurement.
{"formula": "BaScO3", "space_group": "Pm-3m", "property": "plasma frequency and Fermi velocity", "method": {"name": "r²SCAN", "program": "The DFT code and BoltzTraP2 26.3.1", "known_error": "In our tests on 28 metals, its plasma frequencies missed the measured ones by 13% in the median and were mostly too high, most of all in the magnets Fe and FeSn, at 1.7 and 2.6 times the measured."}, "notes": ["BoltzTraP2 interpolated the bands from 110 irreducible k-points. The sums over the Fermi surface are at 300 K, without spin–orbit coupling. The plasma frequency is Drude's, unscreened. All electrons are taken to have one mean free path λ, which isn't calculated. Correlations that make electrons heavier are left out.", "These are the figures of the magnetic order that is given, and can change much with that order.", "The remaining notes are on the crystal's structure and ground state.", "Without a U, r²SCAN can turn an insulating oxide or halide with moments into a metal.", "r²SCAN can give a metal moments that are too large, or that the real one lacks, and can choose the wrong order."], "structure": {"cell": {"a": 4.177}, "sites": [["Ba", "1a", 0, 0, 0], ["Sc", "1b", 0.5, 0.5, 0.5], ["O", "3c", 0, 0.5, 0.5]], "relaxed_in": "r²SCAN", "starting_structure": "a calculated one from the Materials Project"}, "values": {"plasma_frequency_eV": 2.56, "rms_fermi_velocity_1e5_m_per_s": 2.27, "resistivity_times_mean_free_path_1e-16_ohm_m2": 18.5, "spin_polarisation_of_current_percent": -100}, "ground_state": {"method": "r²SCAN", "program": "dft", "energy_above_hull_meV_per_atom": 101, "magnetic_order": "ferromagnetic"}, "notes_on_the_results": {"notes": ["The mean plasma frequency is 0.00 eV for the majority spin and 2.56 eV for the minority spin, which add in squares. In these sums the two spins have 0.00 and 0.71 states per eV and atom. With one relaxation time, the current's spin polarisation is 100%, in favour of the minority spin."]}, "run_times": {"this_property": ["r²SCAN single point with band energies, 2 runs (5 atoms, 12×12×12 k-mesh, spin-polarised): 17 s (bands at 56 k-points) and 20 s (bands at 110 k-points) on 4 vCPUs (AMD EPYC).", "r²SCAN single point with band energies (5 atoms, 12×12×12 k-mesh, bands at 320 k-points, spin-polarised): 12 s on 16 vCPUs (AMD EPYC).", "BoltzTraP2, band interpolation and Boltzmann transport, 2 runs (5 atoms, 9 bands): 5 s (56 irreducible k-points) and 5 s (110 irreducible k-points) on 4 vCPUs (AMD EPYC).", "Together these used 6.3 vCPU-minutes."]}}